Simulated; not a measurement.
{"series": "Loss of a proton from Mg(II) with 1 × catecholate, at a net charge of q", "what_changes": "the net charge q, by protons", "about": "These values are gathered from the members' own records, and the series may have further members that aren't given here. A pair of members is compared in the methods that have both. The methods disagree on it if two put it in opposite orders, each by more than any stated margin, and it's otherwise too close to tell if one is within that margin. Signs are counted likewise. A percentage is null where the mean size is within the margin. Agreement between methods doesn't show that they're right.", "quantities": [{"quantity": "pKa, with 12 outer waters", "methods_and_checks": ["Single points in def2-TZVPD and SMD water, with any CCSD(T) in a local approximation (DLPNO) and near its basis limit, on B3LYP-D4's structures and vibrations of the lowest forms that a learned potential proposed, at 25 °C. Any CCSD(T) has ωB97M-V's outer waters. All methods share their arrangements, which scatter by about 6 kJ/mol a solute, so small differences between members may be chance. Against 183 pKa values of complexes and oxoacids that were measured, or follow from measured constants, ωB97M-V's values with 12 outer waters were 1.6 powers of ten off on average (26% of their mean size), with a mean error of −0.3. The other methods' average misses were: PBE0-D3(BJ) 2.2, r²SCAN-D4 2.6, CCSD(T) 2.1 (on 81). Between like-charged cases that differ only in the ion or the ligand, the 1548 changes were off by 55% of their measured mean size, and 90% of the 1221 of a power of ten or more had the right sign. Within one oxidation state, the 563 changes were off by 80% of their measured mean size, and 85% of the 362 of a power of ten or more had the right sign. The check of ωB97M-V, whose marks were 2 powers of ten, 50% and 85%, was missed. "], "members": [{"member": "q = +1", "note": "[Mg(C₆H₅O₂)(H₂O)₄]⁺ ⇌ [Mg(C₆H₄O₂)(H₂O)₄] + H⁺.", "ωB97M-V": 7.1, "PBE0-D3(BJ)": 5.7, "r²SCAN-D4": 4.9}, {"member": "q = 0", "note": "[Mg(C₆H₄O₂)(H₂O)₄] ⇌ [Mg(C₆H₄O₂)(OH)(H₂O)₂]⁻ + H₂O + H⁺.", "ωB97M-V": 13.5, "PBE0-D3(BJ)": 10.7, "r²SCAN-D4": 11.2}], "agreement": {"margin": 0.5, "all methods": {"on_each_member's_sign": {"agree": 2, "disagree": 0}, "on_each_pair's_order": {"agree": 1, "disagree": 0}}, "PBE0-D3(BJ) against ωB97M-V": {"on_each_member's_sign": {"agree": 2, "disagree": 0}, "on_each_pair's_order": {"agree": 1, "disagree": 0}, "mean_difference": -2.1, "mean_absolute_difference_as_percent_of_the_mean_size": 20.4, "mean_absolute_difference_in_changes_between_members_as_percent_of_their_mean_size": 21.9}, "r²SCAN-D4 against ωB97M-V": {"on_each_member's_sign": {"agree": 2, "disagree": 0}, "on_each_pair's_order": {"agree": 1, "disagree": 0}, "mean_difference": -2.25, "mean_absolute_difference_as_percent_of_the_mean_size": 21.8, "mean_absolute_difference_in_changes_between_members_as_percent_of_their_mean_size": 1.6}}}, {"quantity": "pKa, with no outer waters", "methods_and_checks": ["Single points in def2-TZVPD and SMD water, with any CCSD(T) in a local approximation (DLPNO) and near its basis limit, on B3LYP-D4's structures and vibrations of the lowest forms that a learned potential proposed, at 25 °C. Each species' form was chosen by ωB97M-V, allowing for outer waters, and so needn't be its lowest without them, or in another method. Against 184 pKa values of complexes and oxoacids that were measured, or follow from measured constants, ωB97M-V's values with no outer waters were 3.7 powers of ten off on average (61% of their mean size), with a mean error of −1.6. The other methods' average misses were: PBE0-D3(BJ) 3.7, r²SCAN-D4 3.6, LC-ωPBE-D3(BJ) 3.8, CCSD(T) 4.3 (on 98). Between like-charged cases that differ only in the ion or the ligand, the 1583 changes were off by 91% of their measured mean size, and 87% of the 1256 of a power of ten or more had the right sign. Within one oxidation state, the 564 changes were off by 118% of their measured mean size, and 85% of the 363 of a power of ten or more had the right sign. The check of ωB97M-V, whose marks were 2 powers of ten, 50% and 85%, was missed. "], "members": [{"member": "q = +1", "note": "[Mg(C₆H₅O₂)(H₂O)₄]⁺ ⇌ [Mg(C₆H₄O₂)(H₂O)₄] + H⁺.", "ωB97M-V": 7.8, "PBE0-D3(BJ)": 10.1, "r²SCAN-D4": 8.4, "LC-ωPBE-D3(BJ)": 10.9}, {"member": "q = 0", "note": "[Mg(C₆H₄O₂)(H₂O)₄] ⇌ [Mg(C₆H₄O₂)(OH)(H₂O)₂]⁻ + H₂O + H⁺.", "ωB97M-V": 13.1, "PBE0-D3(BJ)": 15.5, "r²SCAN-D4": 15.1, "LC-ωPBE-D3(BJ)": 15.5}], "agreement": {"margin": 0.5, "all methods": {"on_each_member's_sign": {"agree": 2, "disagree": 0}, "on_each_pair's_order": {"agree": 1, "disagree": 0}}, "PBE0-D3(BJ) against ωB97M-V": {"on_each_member's_sign": {"agree": 2, "disagree": 0}, "on_each_pair's_order": {"agree": 1, "disagree": 0}, "mean_difference": 2.35, "mean_absolute_difference_as_percent_of_the_mean_size": 22.5, "mean_absolute_difference_in_changes_between_members_as_percent_of_their_mean_size": 1.9}, "r²SCAN-D4 against ωB97M-V": {"on_each_member's_sign": {"agree": 2, "disagree": 0}, "on_each_pair's_order": {"agree": 1, "disagree": 0}, "mean_difference": 1.3, "mean_absolute_difference_as_percent_of_the_mean_size": 12.4, "mean_absolute_difference_in_changes_between_members_as_percent_of_their_mean_size": 26.4}, "LC-ωPBE-D3(BJ) against ωB97M-V": {"on_each_member's_sign": {"agree": 2, "disagree": 0}, "on_each_pair's_order": {"agree": 1, "disagree": 0}, "mean_difference": 2.75, "mean_absolute_difference_as_percent_of_the_mean_size": 26.3, "mean_absolute_difference_in_changes_between_members_as_percent_of_their_mean_size": 13.2}}}]}